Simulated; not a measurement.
{"formula": "RbAg2F4", "space_group": "C2/c", "property": "orbital make-up of the electronic states", "method": {"name": "r²SCAN, with Löwdin's projections of the states", "program": "our DFT code", "known_error": "In our tests on 61 crystals, our DFT code and VASP agreed within 0.05 eV on a centre and 1 point on a share nine times in ten, but another choice of orbitals often changes a share by 10 to 60% of itself, and typically moves a centre by 0.1 eV, or by 0.3 for an early metal's d and 0.7 for a metal's p."}, "notes": ["Our DFT code projects the states on free atoms' orbitals, made orthogonal by Löwdin's method, and our own script averages over energy, so counts and shares are approximate.", "A shell's centre is the mean energy of the middle 80% of its filled states, over all its element's atoms, and its marks are the means around their 10% and 90% points. Its count includes its share of the bonds, so a formally empty shell has one too.", "What a shell has below the lowest energy that is counted, as in the 2s bands of N, O and F, is left out, so its count can be short.", "Energies are from the valence-band top, and states are counted down to −12 eV, or −17 for Rb 4p. A shell may have gaps between its marks, so its centre is a mean and needn't be a level. Weight in a distant band can pull a mark far out, and the centre too.", "The shares of the highest filled and the lowest empty state are means over any states that are degenerate with them. Those within 0.3 eV can differ, since a flatter band nearby can outweigh that state.", "The rest of the states lies in shells that aren't named, such as most elements' outer s, or in no orbital, as between the atoms. Most metals' empty p shells aren't projected on, so their neighbours' counts and shares take in part of that weight.", "These states are calculated without spin–orbit coupling, which would split Rb 4p.", "The remaining notes are on the crystal's structure and ground state.", "r²SCAN can choose the wrong magnetic order, or give one to a crystal that really has none."], "caution": "The crystal's structure or ground state is in some doubt; see the notes after the results.", "values": {"filled_shells": {"Rb 4p": {"electrons_per_atom": 6.0, "centre_eV": -8.99, "lower_mark_eV": -9.1, "upper_mark_eV": -8.7}, "Ag 4d": {"electrons_per_atom": 9.6, "centre_eV": -2.49, "lower_mark_eV": -5.0, "upper_mark_eV": -0.8}, "F 2p": {"electrons_per_atom": 5.7, "centre_eV": -3.71, "lower_mark_eV": -5.2, "upper_mark_eV": -1.7}}, "shares_within_0.3_eV_of_the_valence_band_top_percent": {"Ag 4d": 66, "F 2p": 32, "the rest": 2}, "shares_within_0.3_eV_of_the_conduction_band_bottom_percent": {"Ag 4d": 57, "F 2p": 40, "the rest": 3}, "shares_of_the_highest_filled_state_percent": {"Ag 4d": 63, "F 2p": 36, "the rest": 1}, "shares_of_the_lowest_empty_state_percent": {"Ag 4d": 57, "F 2p": 39, "the rest": 4}}, "structure": {"cell": {"a": 8.715, "b": 11.734, "c": 6.057, "beta": 128.9}, "sites": [["Rb", "4e", 0, 0.38, 0.25], ["Ag", "4a", 0, 0, 0], ["Ag", "4c", 0.25, 0.25, 0], ["F", "8f", 0.1134, 0.1836, 0.5942], ["F", "8f", 0.2126, 0.4176, 0.8501]], "relaxed_in": "r²SCAN", "starting_structure": "a calculated one from the Alexandria database"}, "ground_state": {"method": "r²SCAN", "program": "our DFT code", "energy_above_hull_meV_per_atom": 45, "magnetic_order": "antiferromagnetic", "kind_of_order_is_decided_in_this_method": false}, "notes_on_the_results": {"notes": ["The highest energy at which Rb 4p holds most of the states is −8.82 eV, and the next band begins 2.60 eV above that.", "The remaining notes are on the crystal's structure and ground state.", "The crystal's relaxation began in space group I4_1/a with 14 atoms in the primitive cell, and didn't keep that symmetry.", "Against the structure on which the magnetic orders were first compared, the lowest one's relaxation strains the crystal by up to 8.0% and shifts atoms by up to 0.13 Å.", "Without a U, the gap in r²SCAN of a compound with moments on an open d shell can be several times too narrow."]}, "run_times": {"this_property": ["Our DFT code, r²SCAN single point with density of states (28 atoms, 75 k-points, 384-point k-mesh for the density of states, spin-polarised): 1.8 min on 16 vCPUs (AMD EPYC)."]}}